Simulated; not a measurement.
{"formula": "K2Np(BO3)2", "space_group": "R-3m", "property": "refractive index and optical absorption", "method": {"name": "r²SCAN by independent particles, moved to HSE06's gap, without excitons, local fields, phonons or spin–orbit coupling", "program": "dft", "known_error": "We have no test on magnets, and in our tests on 54 other crystals with direct gaps over 1.2 eV, it missed the refractive index measured below the gap by 3% on average."}, "notes": ["Spin–orbit coupling, which is left out, splits a partly filled f shell, and may change the gap and this spectrum markedly.", "The onsets share the error of HSE06's gap. We have no test on such magnets, and in our tests on four magnetic dioxides of actinides HSE06 missed the measured gap by 0.3 eV on average.", "The remaining notes are on the crystal's structure and ground state.", "A partly filled 5f shell has several states in r²SCAN, and a calculation can end in one that is up to 0.1 eV per atom above the lowest, with another gap and another ranking of the magnetic orders.", "The ground state's moments on neptunium are the spins alone, without the orbital moments that spin–orbit coupling brings. The real moments on neptunium, and their order, may be quite different, or they may vanish.", "r²SCAN puts the filled 5f levels of neptunium too high and the empty ones too low, so the real gap may be much wider than r²SCAN's, as it was by 1.5 to 2 eV in our tests of three dioxides.", "With spin–orbit coupling a gap in r²SCAN is usually too narrow, so it needn't be nearer the real one than the gap without.", "r²SCAN can choose the wrong magnetic order, or give one to a crystal that really has none."], "caution": "Some of these results are doubtful; see the notes after them.", "values": {"refractive_index_at_long_wavelengths": 1.7, "electronic_permittivity": 2.89, "refractive_index_at_589_nm": 1.72, "refractive_index_at_589_nm_by_polarisation": {"across c": 1.75, "along c": 1.66}, "birefringence_at_long_wavelengths": 0.079, "birefringence_at_589_nm": 0.085, "abbe_number": 48, "onset_of_direct_absorption_at_1_per_μm_eV": 4.04, "onset_above_band_gap_eV": 0.31, "onset_of_direct_absorption_at_10_per_μm_eV": 5.76, "direct_absorption_at_589_nm_per_μm": 0, "efficiency_of_an_ideal_solar_cell_0.5_μm_thick_by_direct_absorption_percent": 0.1}, "structure": {"cell": {"a": 5.461, "c": 17.993}, "sites": [["K", "6c", 0, 0, 0.2084], ["Np", "3a", 0, 0, 0], ["B", "6c", 0, 0, 0.4088], ["O", "18h", 0.1457, 0.8543, 0.5909]], "relaxed_in": "r²SCAN", "starting_structure": "a calculated one from the Alexandria database"}, "ground_state": {"method": "r²SCAN", "program": "dft", "energy_above_hull_meV_per_atom": 25, "magnetic_order": "antiferromagnetic", "kind_of_order_is_decided_in_this_method": false}, "notes_on_the_results": {"notes": ["Every transition is moved up by 2.06 eV, which makes the least direct gap 3.73 eV, as in HSE06. That is also its band gap.", "The transition across r²SCAN's least direct gap is forbidden or nearly so: its Kane energy 2|p|²/m is under 0.01 eV. No transition at that point up to 3.0 eV higher has a mean Kane energy of 1 eV.", "Direct absorption that is under 1 per μm, but can still matter in a thick piece, begins at the least direct gap of 3.73 eV.", "Some polarisation reaches 1 per μm at 3.85 eV, and each has done so by 5.16 eV. But they don't all reach it at once until 5.47 eV. By axis, it is first reached at 4.02 eV across c and 5.15 eV along c.", "Up to 11 eV, the mean ε₂, smoothed by 0.1 eV, has peaks of 0.85 at 6.0 eV and 2.2 at 7.4 eV.", "The shift exceeds the gap that it corrects, so the strength of the absorption near the edge is uncertain. Where that absorption is strong, the index is uncertain too, even at long wavelengths. In a magnet one shift for all transitions is crude, and those within an ion's own shell, which colour many such crystals, are missing. With Np, spin–orbit coupling could lower the edge by anything from almost nothing to about 1.2 eV, and no value from this spectrum is corrected for that. If p, d or f levels of Np form a band edge, spin–orbit coupling mixes them, which can brighten a weak or forbidden transition, though not one that parity forbids, and can shrink the spread between polarisations. r²SCAN misplaces the f levels of Np, so the transitions from or to them are unreliable.", "The order of its spins splits polarisations that the given structure makes alike, so the spread of the onsets is unsure, and the birefringence may owe something to that order.", "The remaining notes are on the crystal's structure and ground state.", "The magnetic order is undecided, since the lowest states are too close to rank with confidence."]}, "run_times": {"this_property": ["HSE06 single point with band energies, 2 runs (22 atoms, 24 k-points, bands at 4 k-points, spin-polarised): 2.2 to 5.2 min each on 16 vCPUs.", "PBEsol+U single point, 2 runs (22 atoms, 12 k-points, spin-polarised): 8 to 19 s each on 4 vCPUs (Intel Xeon).", "PBEsol+U search for the lowest filling of the orbitals (22 atoms, 12 k-points, spin-polarised, light settings): 2.3 min on 4 vCPUs (Intel Xeon).", "r²SCAN single point with independent-particle optics, 2 runs (22 atoms, 160 k-points, spin-polarised): 2.4 min (1 k-point for the optics, 56 empty bands) and 6.6 min (91 empty bands, k·p interpolation between the k-points) on 16 vCPUs.", "Together these used 4.6 vCPU-hours."]}}